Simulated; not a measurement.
{"formula": "AgPtAsS2", "space_group": "Cmc2_1", "property": "spontaneous polarisation and its reversal", "method": {"name": "r²SCAN, with a search for a non-polar structure from which the Berry phase could be followed, at 0 K", "program": "The DFT code, with our own scripts for that search", "known_error": "In our tests on eight crystals a second program repeated the reference's energy within about 4 meV per atom, but those references all had sound paths to their crystals, and lay less than 200 meV per atom above them."}, "notes": ["The reference was relaxed with its symmetry held, and is given with its own axes, origin and order of sites.", "The search went on to far references, which take a large shear, or a shift of over 1.2 Å for some atom or 0.56 Å as a root mean square.", "The values leave out spin–orbit coupling.", "The remaining notes are on the crystal's structure and ground state.", "r²SCAN puts Cu's and Ag's filled d levels too high, so such a compound's gap is typically 0.6 to 1.1 eV too narrow, and can close."], "caution": "Some of these results are doubtful; see the notes after them.", "structure": {"cell": {"a": 3.789, "b": 17.255, "c": 5.93}, "sites": [["Ag", "4a", 0, 0.0373, 0], ["Pt", "4a", 0, 0.316, 0.0099], ["As", "4a", 0, 0.2676, 0.4019], ["S", "4a", 0, 0.0989, 0.6107], ["S", "4a", 0, 0.3695, 0.6374]], "relaxed_in": "r²SCAN", "starting_structure": "a calculated one, made by putting other elements into a structure from the Materials Project or the Crystallography Open Database and relaxing it with the learned potential PET-OMat"}, "values": {"spontaneous_polarisation_μC_per_cm2": null, "switching_barrier_upper_bound_meV_per_atom": null, "polar_well_depth_upper_bound_meV_per_atom": null, "ideal_switching_field_upper_bound_MV_per_cm": null, "reference_energy_above_the_crystal_meV_per_atom": 312, "reference_structure": {"space_group": "Cmcm", "cell": {"a": 3.864, "b": 17.78, "c": 5.983}, "sites": [["Ag", "4c", 0, 0.0063, 0.25], ["Pt", "4c", 0, 0.7219, 0.25], ["As", "4c", 0, 0.3012, 0.25], ["S", "4c", 0, 0.1401, 0.25], ["S", "4c", 0, 0.4212, 0.25]]}}, "ground_state": {"method": "r²SCAN", "program": "dft", "energy_above_hull_meV_per_atom": 0, "magnetic_order": "none"}, "notes_on_the_results": {"notes": ["No polarisation or barrier is given. The reference is a non-polar structure halfway to the reversed crystal, but it has no gap, or one under 0.15 eV, in r²SCAN (whose gaps are usually too narrow). Each atom is taken straight to a nearby place of its kind in the reversed copy, so routes on which a group turns far, and most on which layers slide, aren't tried.", "The reference lies so high that it says little of how firmly the crystal is polar, and no depth is given for the polar well.", "A far one, in space group C2/c, lies 267 meV per atom above the crystal. It gives no polarisation, since it has no gap, or one under 0.15 eV, in r²SCAN (whose gaps are usually too narrow)."]}, "run_times": {"this_property": ["r²SCAN relaxation, 7 runs (10 atoms): from 14 s (240 k-points, 6 steps) to 24 s (108 k-points, 13 steps) on 16 vCPUs (AMD EPYC), summing to 2.4 min.", "r²SCAN single point (10 atoms, 450 k-points): 30 s on 4 vCPUs (AMD EPYC).", "r²SCAN single point (10 atoms, 480 k-points): 17 s on 16 vCPUs (AMD EPYC).", "Together these used 45 vCPU-minutes."]}}